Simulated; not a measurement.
{"formula": "YScS", "space_group": "Pmmn", "property": "Bader charges", "method": {"name": "r²SCAN, with Bader's analysis of the density", "program": "our DFT code", "known_error": "In our tests on over 100 crystals, our DFT code's and VASP's mean charges of an element differed by 0.01 e in the median, and by about 0.3 e at most, in perchlorates, where our DFT code's match a calculation with all the electrons."}, "notes": ["A Bader charge is not an oxidation state: in a salt it's usually smaller, and in an alloy it also counts how the atoms share the space.", "Our own script averages the atoms' charges, and gives any maximum of the density on a bond between two like atoms of a non-metal or metalloid to those atoms.", "Electrons between the atoms, as in an electride, count as an atom's unless the density has a maximum there."], "structure": {"origin_choice": 2, "cell": {"a": 3.72, "b": 5.123, "c": 7.384}, "sites": [["Y", "2a", 0.25, 0.25, 0.1195], ["Sc", "2a", 0.25, 0.25, 0.6212], ["S", "2b", 0.25, 0.75, 0.6141]], "relaxed_in": "r²SCAN", "starting_structure": "a calculated one from the Alexandria database"}, "values": {"mean_charges_e": {"Y": 0.74, "Sc": 1.12, "S": -1.86}, "mean_basin_volumes_Å3": {"Y": 27.1, "Sc": 17.0, "S": 26.2}}, "ground_state": {"method": "r²SCAN", "program": "our DFT code", "energy_above_hull_meV_per_atom": 106, "magnetic_order": "none"}, "run_times": {"this_property": ["Our DFT code, r²SCAN single point with Bader charges (6 atoms, 600 k-points): 16 s on 4 vCPUs (AMD EPYC)."]}}